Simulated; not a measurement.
{"formula": "BSe2", "space_group": "P2_1/c", "property": "Bader charges", "method": {"name": "r²SCAN+rVV10, with Bader's analysis of the density", "program": "our DFT code", "known_error": "In our tests on over 100 crystals, our DFT code's and VASP's mean charges of an element differed by 0.01 e in the median, and by about 0.3 e at most, in perchlorates, where our DFT code's match a calculation with all the electrons."}, "notes": ["Sites are numbered by element in the order of the structure's list, and are given only where an element's atoms differ by 0.05 e or more.", "A Bader charge is not an oxidation state: in a salt it's usually smaller, and in an alloy it also counts how the atoms share the space.", "Our own script averages the atoms' charges, and gives any maximum of the density on a bond between two like atoms of a non-metal or metalloid to those atoms.", "The remaining notes are on the crystal's structure and ground state.", "The gap in r²SCAN+rVV10 is typically 20 to 30% too narrow, by our tests."], "values": {"mean_charges_e": {"B": 1.06, "Se": -0.53}, "charges_of_unlike_sites_e": {"Se1": -0.69, "Se2": -0.37, "Se3": -0.68, "Se4": -0.38}, "mean_basin_volumes_Å3": {"B": 7.6, "Se": 32.1}}, "structure": {"cell": {"a": 7.234, "b": 11.209, "c": 8.024, "beta": 118.05}, "sites": [["B", "4e", 0.0156, 0.1319, 0.251], ["B", "4e", 0.1819, 0.6343, 0.767], ["Se", "4e", 0.0778, 0.1981, 0.7592], ["Se", "4e", 0.2487, 0.5763, 0.2766], ["Se", "4e", 0.251, 0.0348, 0.2758], ["Se", "4e", 0.4047, 0.7371, 0.7879]], "relaxed_in": "r²SCAN+rVV10", "starting_structure": "a calculated one from the Materials Project"}, "ground_state": {"method": "r²SCAN+rVV10", "program": "our DFT code", "energy_above_hull_meV_per_atom": 0, "magnetic_order": "none"}, "run_times": {"this_property": ["Our DFT code, r²SCAN+rVV10 single point with Bader charges (24 atoms, 90 k-points): 33 s on 16 vCPUs (AMD EPYC)."]}}